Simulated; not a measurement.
{"formula": "La2GeMoO8", "space_group": "I-4", "property": "Seebeck coefficient against doping and temperature", "of": {"carriers": "electrons"}, "method": {"name": "Boltzmann equation at a constant relaxation time, on r²SCAN's bands with spin–orbit coupling", "program": "The DFT code and BoltzTraP2 26.3.1", "known_error": "In our only tests with gaps over 1 eV in r²SCAN, on three oxides and TiCoSb, whose gaps reach 2.2 eV, it fell short of all 14 measured coefficients, typically by a third."}, "notes": ["BoltzTraP2 interpolated the bands from 140 k-points that symmetry leaves distinct, and misses further points near the edges by about 1 meV.", "Each mass is that of one parabolic band with as many electrons and the same conductivity or Seebeck coefficient.", "While one sign of carrier conducts, the coefficient depends on how the relaxation time changes with energy, and not on its length. The second set of values has scattering in proportion to the density of states, which in doped crystals missed measurements by more, nearly always falling short, and sometimes had the wrong sign.", "Doping only moves the Fermi level in the static crystal's bands, which is crude at 10²¹ per cm³. Phonon drag and polarons are left out, and whether the crystal can be so doped or so heated isn't calculated.", "The remaining notes are on the crystal's structure and ground state.", "The gap in r²SCAN is typically 20 to 30% too narrow, by our tests."], "caution": "Some of these results are doubtful; see the notes after them.", "structure": {"cell": {"a": 5.292, "c": 11.701}, "sites": [["La", "2a", 0, 0, 0], ["La", "2c", 0, 0.5, 0.25], ["Ge", "2b", 0, 0, 0.5], ["Mo", "2d", 0, 0.5, 0.75], ["O", "8g", 0.14, 0.2511, 0.8292], ["O", "8g", 0.1505, 0.7625, 0.4162]], "relaxed_in": "r²SCAN", "starting_structure": "a guess, made by putting other elements into another crystal's structure, and relaxing or resizing it with learned potentials"}, "values": {"net_doping_per_cm3": [1e+18, 1e+19, 1e+20, 1e+21], "seebeck_coefficient_microvolt_per_K": {"300 K": [-690, -492, -295, -112], "600 K": [-764, -565, -367, -174], "900 K": [-802, -604, -405, -208]}, "seebeck_coefficient_with_scattering_by_density_of_states_microvolt_per_K": {"300 K": [-654, -456, -259, -63], "600 K": [-731, -532, -334, -144], "900 K": [-793, -595, -397, -208]}, "seebeck_coefficient_by_axis_microvolt_per_K": {"a": {"300 K": [-689, -491, -293, -109], "600 K": [-758, -560, -362, -167], "900 K": [-794, -596, -397, -200]}, "c": {"300 K": [-742, -545, -359, -236], "600 K": [-883, -685, -487, -290], "900 K": [-907, -708, -510, -309]}}, "conductivity_over_relaxation_time_1e18_per_ohm_m_s": {"300 K": [0.0072, 0.072, 0.71, 6.0], "600 K": [0.0047, 0.047, 0.46, 4.0], "900 K": [0.0033, 0.033, 0.33, 2.9]}, "conductivity_over_relaxation_time_by_axis_1e18_per_ohm_m_s": {"a": {"300 K": [0.011, 0.11, 1.0, 8.7], "600 K": [0.0067, 0.067, 0.66, 5.7], "900 K": [0.0046, 0.046, 0.45, 4.1]}, "c": {"300 K": [0.00039, 0.0039, 0.038, 0.43], "600 K": [0.00057, 0.0057, 0.058, 0.63], "900 K": [0.00069, 0.0069, 0.069, 0.72]}}, "fermi_level_above_the_conduction_band_bottom_eV": {"300 K": [-0.15, -0.09, -0.03, 0.05], "600 K": [-0.36, -0.24, -0.12, 0.01], "900 K": [-0.6, -0.42, -0.24, -0.05]}, "conductivity_mass_in_electron_masses": {"300 K": [3.9, 3.9, 4.0, 4.7], "600 K": [6.0, 6.0, 6.1, 7.0], "900 K": [8.6, 8.6, 8.7, 9.6]}, "seebeck_mass_in_electron_masses": {"300 K": [4.6, 4.6, 4.5, 4.1], "600 K": [4.1, 4.1, 4.0, 3.8], "900 K": [3.6, 3.6, 3.6, 3.4]}, "highest_power_factor_over_relaxation_time_1e10_W_per_m_K2_s": {"300 K": 8.7, "600 K": 12, "900 K": 13}, "doping_at_that_power_factor_per_cm3": {"300 K": 4e+20, "600 K": 9e+20, "900 K": 1e+21}, "seebeck_coefficient_at_that_power_factor_microvolt_per_K": {"300 K": -174, "600 K": -186, "900 K": -208}, "gap_of_these_bands_eV": 2.85}, "ground_state": {"method": "r²SCAN", "program": "dft", "energy_above_hull_meV_per_atom": 0, "magnetic_order": "none"}, "notes_on_the_results": {"notes": ["The bands have a gap of 2.85 eV, against a gap of 2.85 eV without spin–orbit coupling. r²SCAN puts empty f bands too low and filled ones too high, so these results would be unreliable if the narrow f bands of La lay near a band edge, which this calculation doesn't tell.", "Within 0.3 eV of their bottom, the conduction bands have minima at the zone-boundary point k = (0.5, 0.5, 0) (one valley), at the zone-boundary point k = (0, 0, 1) (one valley, 0.09 eV higher) and at the zone-boundary point k = (0, 0, 1) (one valley, 0.11 eV higher). Here k is in the reciprocal axes of the conventional cell. Valleys with a barrier of under 15 meV between them count as one.", "The values without an axis are for grains of all orientations side by side. It can conduct under 5% as well along c as it does at best, so the coefficient there is of little use.", "The highest power factor is sought among the dopings of 10¹⁷ to 10²¹ per cm³ that give the coefficient the carriers' own sign, and leave the Fermi level within 0.5 eV of the gap. At 900 K it is still rising at one of those limits."]}, "run_times": {"this_property": ["r²SCAN+SOC single point with band energies, 2 runs (12 atoms, 75 k-points): 15 s (bands at 39 k-points) and 32 s (bands at 141 k-points) on 16 vCPUs (AMD EPYC).", "BoltzTraP2, band interpolation and Boltzmann transport (12 atoms, 20 bands, 140 irreducible k-points): 9 s on 4 vCPUs (Intel Xeon).", "BoltzTraP2, band interpolation and search for valleys (12 atoms, 20 bands, 140 irreducible k-points): 3 s on 4 vCPUs (Intel Xeon).", "Together these used 13 vCPU-minutes."]}}